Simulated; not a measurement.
{"formula": "TlMgBr3", "space_group": "Pnma", "property": "relaxed structure and formation energy", "method": {"name": "r²SCAN+rVV10", "program": "our DFT code"}, "notes": ["A learned potential took the relaxation's first steps, and DFT finished it. No distortion of lower symmetry was looked for, except any that an order of spins or orbitals brings, so the crystal may be unstable against one.", "The values with spin–orbit coupling rest on a further run, with no atom moved. All the others leave it out. In our tests on six compounds, our DFT code and VASP differed by 0.01 eV per atom on average in the coupling's effect on the formation energy.", "The hull is built from a list of measured and predicted phases of these elements, in the same method. Most of those were relaxed by a learned potential and then loosely by DFT, which in a few left the potential's cell as it was.", "Without spin–orbit coupling, which lowers free atoms of Tl, Pb, Bi and Po, the cohesive energy is too high.", "A label such as Br1 counts that element's sites, in the structure's order.", "The formation energy is relative to hcp Tl, hcp Mg and solid Br₂.", "Without spin–orbit coupling, the gap in r²SCAN+rVV10 of a halide of Tl or Pb is typically about 10% too narrow.", "With spin–orbit coupling a gap in r²SCAN+rVV10 is usually too narrow, so it needn't be nearer the real one than the gap without."], "values": {"formation_energy_eV_per_atom": -1.424, "energy_above_hull_meV_per_atom": 0, "cohesive_energy_eV_per_atom": 3.15, "band_gap_eV": 2.88, "gap_is_direct": false, "least_direct_gap_eV": 3.62, "density_g_per_cm3": 5.53, "volume_Å3_per_atom": 28.12, "magnetic_order": "none", "formation_energy_with_spin_orbit_eV_per_atom": -1.386, "band_gap_with_spin_orbit_eV": 2.59, "least_direct_gap_with_spin_orbit_eV": 3.33, "dimensions_of_bonding": 3, "is_polar": false, "nearest_neighbours_Å": {"Mg–Br": 2.59, "Tl–Br": 3.31}, "neighbours": {"Tl": "8 Br at 3.31 to 3.48 Å [1 more Br at 4.06 Å]", "Mg": "6 Br at 2.59 to 2.73 Å [MgBr₆ octahedron, angles 85 to 96°]", "Br1": "1 Mg at 2.59 Å and 4 Tl (2 at 3.31 and 2 at 3.35 Å)", "Br2": "2 Mg at 2.67 Å (96° apart) and 3 Tl (2 at 3.45 and 1 at 3.46 Å)", "Br3": "3 Mg (1 at 2.72 and 2 at 2.73 Å) and 1 Tl at 3.48 Å"}, "shortest_distances_of_other_pairs_Å": {"Tl–Tl": 3.96, "Mg–Mg": 3.96}, "lowest_mixture_of_other_formulas": [{"formula": "Tl4MgBr6", "space_group": "P4/mnc", "share_of_atoms": 0.55, "formation_energy_eV_per_atom": -1.163, "structure_is_by_analogy": true}, {"formula": "MgBr2", "space_group": "P-3m1", "share_of_atoms": 0.45, "formation_energy_eV_per_atom": -1.71, "structure_is_from": "the Materials Project"}], "energy_above_that_mixture_meV_per_atom": -15}, "structure": {"cell": {"a": 9.335, "b": 3.959, "c": 15.214}, "sites": [["Tl", "4c", 0.0576, 0.25, 0.1754], ["Mg", "4c", 0.3381, 0.25, 0.9445], ["Br", "4c", 0.2217, 0.25, 0.7901], ["Br", "4c", 0.328, 0.25, 0.5034], ["Br", "4c", 0.4756, 0.25, 0.1018]], "relaxed_in": "r²SCAN+rVV10", "before_relaxation": {"source": "a calculated one from the Alexandria database", "space_group": "Pnma", "cell": {"a": 9.621, "b": 4.036, "c": 15.567}, "sites": [["Tl", "4c", 0.0426, 0.25, 0.1769], ["Mg", "4c", 0.3385, 0.25, 0.9469], ["Br", "4c", 0.2288, 0.25, 0.793], ["Br", "4c", 0.3243, 0.25, 0.5043], ["Br", "4c", 0.4796, 0.25, 0.099]]}}, "notes_on_the_results": {"notes": ["Through its 8 Br, Tl shares faces with 2 Tl, edges with 4 Tl and 5 Mg, and corners with 4 Tl and 3 Mg. Through its 6 Br, Mg shares edges with 5 Tl and 4 Mg, and corners with 3 Tl.", "Another structure of this formula, one built by analogy with a form of TlCaBr₃, in space group Cmcm, lies 14 meV per atom above the crystal.", "The relaxed crystal is itself among the listed phases, one built by analogy.", "No moments survive from a start with parallel spins.", "The band gap is indirect, from Γ to a point near k = (0, 0.48, 0). The least direct gap lies at a point near k = (0, 0.47, 0). Here k is in the reciprocal axes of the conventional cell."], "on_the_method": {"known_error": "On compounds with a large volume per atom in our tests, it missed measured formation enthalpies by 0.06 eV per atom and volumes by 1.7% on average. Its competing phases and elements may have used any of our builds. Put on one zero, their energies agreed within 0.13 meV per atom in nine of ten, but about one magnetic run in fifty ended in another state."}}, "run_times": {"relaxation_and_ground_state": ["The learned potential PET-MAD, first guess at the structure, which DFT may not use (20 atoms): 17 s on 4 vCPUs (AMD EPYC).", "Our DFT code, r²SCAN+rVV10 single point, 2 runs (20 atoms): 12 s (12 k-points) and 18 s (16 k-points, spin-polarised) on 4 vCPUs.", "Our DFT code, r²SCAN+rVV10 relaxation, 2 runs (20 atoms): 26 s (72 k-points, 2 steps) and 30 s (16 k-points, 7 steps) on 16 vCPUs (Intel Xeon).", "Our DFT code, r²SCAN+rVV10 single point with band energies, 3 runs (20 atoms, 20 k-points): from 4 s (bands at 14 k-points) to 8 s (bands at 13 k-points) on 16 vCPUs, summing to 18 s.", "Our DFT code, r²SCAN+rVV10 single point with band energies, 2 runs (20 atoms, 20 k-points): 16 s (bands at 5 k-points) and 21 s (bands at 7 k-points) on 4 vCPUs (Intel Xeon).", "Our DFT code, r²SCAN+rVV10+SOC single point with band energies, 2 runs (20 atoms, 12 k-points): 11 s (with a search for the band edges over many further k-points) and 44 s (bands at 15 k-points) on 16 vCPUs.", "Together these used 40 vCPU-minutes."]}}